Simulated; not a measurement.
{"formula": "SrMg6Zn6", "space_group": "Immm", "property": "plasma frequency and Fermi velocity", "method": {"name": "r²SCAN", "program": "The DFT code and BoltzTraP2 26.3.1", "known_error": "In our tests on 28 metals, its plasma frequencies missed the measured ones by 13% in the median and were mostly too high, most of all in the magnets Fe and FeSn, at 1.7 and 2.6 times the measured."}, "notes": ["BoltzTraP2 interpolated the bands from 2702 irreducible k-points. The sums over the Fermi surface are at 300 K, without spin–orbit coupling. The plasma frequency is Drude's, unscreened. All electrons are taken to have one mean free path λ, which isn't calculated. Correlations that make electrons heavier are left out."], "values": {"plasma_frequency_eV": 5.2, "rms_fermi_velocity_1e5_m_per_s": 7.68, "resistivity_times_mean_free_path_1e-16_ohm_m2": 15.0, "lowest_plasma_frequency_eV": 4.79, "highest_plasma_frequency_eV": 5.91, "resistivity_times_mean_free_path_along_best_axis_1e-16_ohm_m2": 12.7, "resistivity_times_mean_free_path_along_worst_axis_1e-16_ohm_m2": 17.0}, "structure": {"cell": {"a": 5.388, "b": 9.553, "c": 9.65}, "sites": [["Sr", "2a", 0, 0, 0], ["Mg", "4g", 0, 0.351, 0], ["Mg", "4h", 0, 0.2982, 0.5], ["Mg", "4i", 0, 0, 0.3477], ["Zn", "4j", 0.5, 0, 0.2251], ["Zn", "8k", 0.25, 0.25, 0.25]], "relaxed_in": "r²SCAN", "starting_structure": "a calculated one from the Alexandria database"}, "ground_state": {"method": "r²SCAN", "program": "dft", "energy_above_hull_meV_per_atom": 11, "magnetic_order": "none"}, "notes_on_the_results": {"notes": ["The plasma frequency is 5.91 eV along a, 4.82 along c and 4.79 along b, with a root mean square of 5.20. On their own k-mesh, these sums have 0.34 states per eV and atom at the Fermi level.", "The resistivity times λ is 12.7 × 10⁻¹⁶ Ω m² along a, 16.0 along c and 17.0 along b, with a harmonic mean of 15.0."]}, "run_times": {"this_property": ["r²SCAN single point with band energies, 10 runs (13 atoms, 160 k-points): from 9 s (bands at 59 k-points) to 47 s (bands at 1,351 k-points) on 16 vCPUs (AMD EPYC), summing to 4.1 min.", "BoltzTraP2, band interpolation and Boltzmann transport, 5 runs (13 atoms, 6 bands): from 8 s (59 irreducible k-points) to 44 s (2,702 irreducible k-points) on 4 vCPUs (Intel Xeon), summing to 81 s.", "Together these used 71 vCPU-minutes."]}}